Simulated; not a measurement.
{"formula": "Sr4Al6CrO16", "space_group": "I-4m2", "property": "Bader charges", "method": {"name": "r²SCAN, with Bader's analysis of the density", "program": "our DFT code", "known_error": "In our tests on over 100 crystals, our DFT code's and VASP's mean charges of an element differed by 0.01 e in the median, and by about 0.3 e at most, in perchlorates, where our DFT code's match a calculation with all the electrons."}, "notes": ["Sites are numbered by element in the order of the structure's list, and are given only where an element's atoms differ by 0.05 e or more.", "A Bader charge is not an oxidation state: in a salt it's usually smaller, and in an alloy it also counts how the atoms share the space.", "Our own script averages the atoms' charges, and gives any maximum of the density on a bond between two like atoms of a non-metal or metalloid to those atoms.", "The remaining notes are on the crystal's structure and ground state.", "In a chromate or an alkali metal's vanadate, the gap in r²SCAN can be too wide, as four were by 15 to 23% in our tests."], "values": {"mean_charges_e": {"Sr": 1.68, "Al": 2.57, "Cr": 2.18, "O": -1.52}, "charges_of_unlike_sites_e": {"O1": -1.7, "O2": -1.69, "O3": -1.7, "O4": -1.0}, "mean_basin_volumes_Å3": {"Sr": 18.6, "Al": 3.5, "Cr": 7.6, "O": 19.6}}, "structure": {"cell": {"a": 9.402, "c": 9.552}, "sites": [["Sr", "8g", 0.2435, 0.2435, 0], ["Al", "2a", 0, 0, 0], ["Al", "2b", 0, 0, 0.5], ["Al", "8i", 0.2485, 0, 0.2532], ["Cr", "2c", 0, 0.5, 0.25], ["O", "8h", 0.3388, 0.8388, 0.25], ["O", "8i", 0.1553, 0, 0.0966], ["O", "8i", 0.1635, 0, 0.4145], ["O", "8i", 0.3572, 0, 0.8507]], "relaxed_in": "r²SCAN", "starting_structure": "a calculated one from the Materials Project"}, "ground_state": {"method": "r²SCAN", "program": "our DFT code", "energy_above_hull_meV_per_atom": 8, "magnetic_order": "none"}, "notes_on_the_results": {"notes": ["The remaining notes are on the crystal's structure and ground state.", "The crystal lies 8 meV per atom above another structure of this formula, in space group Pna2_1."]}, "run_times": {"this_property": ["Our DFT code, r²SCAN single point with Bader charges (27 atoms, 5×5×5 k-mesh): 44 s on 4 vCPUs (AMD EPYC)."]}}